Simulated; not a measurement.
{"formula": "CrAl2", "space_group": "Pnma", "property": "magnetic moments under pressure", "method": {"name": "r²SCAN, from cells of slightly less and more volume with the shape and atoms relaxed, at 0 K", "program": "dft", "known_error": "In our tests of r²SCAN on three strongly magnetic metals, the net moment's fall with pressure was within 12% of the measured one in two of them, but three times too small in YFe₂, and in 29 crystals whose d ln m/d ln V was 1 or more, another meta-GGA found no magnetic order in half, and typically differed by a factor of two in the rest."}, "notes": ["r²SCAN can give V, Cr or Mn moments that are too large, or that the real metal lacks, and may then make it far too soft. In one test, on ten metals in which a third or more of the atoms were of those elements and had at least 1 μB, three bulk moduli were 24 to 43% below the measured ones, and the rest within 18%.", "The remaining notes are on the crystal's structure and ground state.", "r²SCAN puts the magnetic metals Cr, Fe and Co too low in energy beside many of their compounds, so one that has been made can seem unstable, most of all where that element is among its competing phases.", "r²SCAN can give a metal moments that are too large, or that the real one lacks, and can choose the wrong order.", "r²SCAN's large moments on Cr made several metals' volumes over 5% too large in our tests."], "structure": {"cell": {"a": 5.493, "b": 3.855, "c": 8.367}, "sites": [["Cr", "4c", 0.1218, 0.25, 0.0942], ["Al", "4c", 0.1276, 0.25, 0.7577], ["Al", "4c", 0.1281, 0.25, 0.4228]], "relaxed_in": "r²SCAN", "starting_structure": "a calculated one from the Alexandria database"}, "values": {"log_moment_slope_with_log_volume": 1.04, "hydrostatic_bulk_modulus_GPa": 100}, "ground_state": {"method": "r²SCAN", "program": "dft", "energy_above_hull_meV_per_atom": 64, "magnetic_order": "antiferromagnetic"}, "notes_on_the_results": {"notes": ["With 2% less and more volume (steps of 0.02 in ln V), and the shape and atoms relaxed, in the same magnetic order, the pressure changes by +2.09 and −1.92 GPa, which is a bulk modulus of 100 GPa. Each 1% of volume changes a by 0.31%, b by 0.33% and c by 0.36%.", "The integral of the spin density's size, which is 1.17 μB per atom, changes by −2.12% when squeezed and by +2.04% when stretched, so d ln m/d ln V is 1.04."]}, "run_times": {"this_property": ["r²SCAN relaxation in a fixed cell, 6 runs (12 atoms, 504 k-points, spin-polarised): from 30 s (2 steps) to 45 s (4 steps) on 16 vCPUs (AMD EPYC), summing to 3.9 min."]}}